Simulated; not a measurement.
{"formula": "Sr2YAg5S6", "space_group": "C2/m", "property": "phonon spectrum", "method": {"name": "harmonic phonons by finite displacements in r²SCAN", "program": "The DFT code for the forces and phonopy 4.13 for the interpolation, with our own scripts for the force constants and sums", "known_error": "In our tests of r²SCAN on insulators without moments, the highest optical frequency at Γ, without any longitudinal shift, was typically 1.3% from the measured one (91 crystals) and the entropy at 298 K 1.2% (62), with nine in ten within about 6 and 4%, but one soft polar mode was 30% too low."}, "notes": ["The force constants are from frozen waves at 6 distinct wavevectors, on a superlattice that is at least 8 Å across.", "The LO–TO splitting is from Born charges and ε∞ found by perturbation theory with r²SCAN.", "The optical frequencies at Γ are without the shift of the longitudinal modes.", "On a superlattice under 10 Å across the displacements may be off by 5% or more, since it has few of the long waves on which they rest.", "The sums over the modes are given whether or not the crystal survives to each temperature, and leave out anharmonicity and thermal expansion.", "An instability between the calculated wavevectors could be missed, as could a weak one to a uniform strain.", "The Debye temperature is that of a Debye spectrum with the same mean frequency, and can lie far from the usual one, which rests on the sound waves.", "The dispersion's lines are in the reciprocal axes of the conventional cell, and run from Γ up to the wave that doubles the primitive cell. A point with * is interpolated, which is least sure for the lowest branches, and can make a real mode imaginary. At ζ = 0 the longitudinal modes have their shift for that direction. On a superlattice under 10 Å across, a low mode with * can be off by half or more, as one was in our test of HfVGe.", "Wavevectors q are in the reciprocal axes of the conventional cell.", "The remaining notes are on the crystal's structure and ground state.", "r²SCAN puts Cu's and Ag's filled d levels too high, so such a compound's gap is typically 0.6 to 1.1 eV too narrow, and can close."], "values": {"has_imaginary_modes": false, "highest_frequency_cm-1": 341, "optical_frequencies_at_gamma_cm-1": [24, 35, 36, 49, 49, 61, 68, 72, 77, 78, 78, 88, 90, 91, 93, 111, 112, 113, 122, 128, 140, 148, 150, 177, 178, 190, 197, 211, 215, 220, 222, 223, 235, 241, 253, 259, 278, 300, 334], "highest_longitudinal_frequency_at_gamma_cm-1": 341, "frequencies_at_zone_boundary_cm-1": {"q = (1, 0, 0)": [14, 40, 41, 43, 44, 46, 52, 59, 65, 68, 70, 73, 77, 77, 83, 86, 91, 93, 102, 104, 117, 127, 133, 138, 138, 154, 178, 183, 192, 194, 198, 210, 220, 220, 225, 243, 257, 259, 273, 284, 306, 336], "q = (1, 0, 1/2)": [14, 41, 44, 46, 47, 49, 49, 58, 60, 70, 75, 76, 79, 82, 83, 85, 86, 88, 100, 102, 121, 127, 132, 136, 138, 154, 171, 183, 192, 196, 212, 212, 218, 222, 222, 233, 256, 259, 272, 283, 310, 334], "q = (0, 0, 1/2)": [14, 19, 27, 30, 42, 45, 50, 51, 57, 66, 68, 76, 76, 79, 85, 88, 89, 94, 97, 112, 119, 125, 131, 140, 148, 149, 179, 190, 197, 205, 208, 213, 221, 222, 227, 238, 254, 259, 280, 286, 297, 335], "q = (1/2, 1/2, 1/2)": [26, 33, 46, 50, 54, 57, 59, 61, 68, 70, 71, 81, 88, 88, 89, 92, 94, 98, 109, 118, 128, 141, 142, 169, 177, 185, 193, 206, 211, 219, 220, 223, 224, 233, 234, 235, 244, 266, 273, 280, 293, 326], "q = (1/2, 1/2, 0)": [27, 35, 42, 52, 56, 57, 58, 62, 64, 72, 73, 83, 83, 88, 91, 94, 95, 97, 109, 118, 129, 140, 141, 168, 179, 185, 194, 207, 211, 218, 221, 222, 228, 229, 232, 233, 244, 271, 273, 279, 291, 326]}, "dispersion_cm-1": {"(ζ, 0, 0)": {"ζ = 0": [0, 0, 0, 24, 35, 37, 49, 49, 61, 67, 72, 77, 78, 79, 88, 90, 91, 93, 111, 113, 113, 123, 128, 147, 150, 154, 178, 179, 190, 197, 211, 217, 220, 223, 234, 241, 253, 259, 269, 278, 300, 341], "ζ = 1/2*": [16, 26, 30, 38, 41, 48, 49, 54, 58, 69, 70, 75, 76, 81, 87, 88, 92, 92, 96, 106, 119, 130, 133, 142, 144, 153, 179, 180, 194, 195, 200, 215, 220, 224, 225, 242, 257, 259, 268, 283, 302, 338], "ζ = 1": [14, 40, 41, 43, 44, 46, 52, 59, 65, 68, 70, 73, 77, 77, 83, 86, 91, 93, 102, 104, 117, 127, 133, 138, 138, 154, 178, 183, 192, 194, 198, 210, 220, 220, 225, 243, 257, 259, 273, 284, 306, 336]}, "(0, ζ, 0)": {"ζ = 0": [0, 0, 0, 25, 35, 36, 49, 49, 61, 68, 72, 77, 78, 78, 88, 90, 91, 93, 111, 112, 113, 122, 128, 140, 150, 153, 177, 190, 197, 211, 215, 217, 220, 222, 235, 241, 253, 259, 266, 278, 300, 334], "ζ = 1/2*": [29, 33, 43, 51, 56, 57, 58, 63, 66, 69, 73, 83, 84, 87, 89, 94, 95, 98, 109, 119, 129, 134, 147, 168, 180, 184, 194, 207, 210, 219, 221, 225, 225, 229, 231, 238, 241, 269, 272, 278, 293, 326], "ζ = 1": [14, 40, 41, 43, 44, 46, 52, 59, 65, 68, 70, 73, 77, 77, 83, 86, 91, 93, 102, 104, 117, 127, 133, 138, 138, 154, 178, 183, 192, 194, 198, 210, 220, 220, 225, 243, 257, 259, 273, 284, 306, 336]}, "(0, 0, ζ)": {"ζ = 0": [0, 0, 0, 24, 35, 37, 49, 49, 61, 67, 72, 77, 78, 78, 88, 90, 91, 93, 111, 113, 115, 123, 128, 140, 147, 150, 178, 190, 197, 200, 211, 216, 220, 223, 226, 241, 253, 258, 278, 286, 300, 335], "ζ = 1/4*": [9, 16, 22, 33, 36, 38, 48, 48, 57, 68, 72, 76, 77, 80, 87, 90, 92, 94, 101, 112, 118, 124, 129, 140, 148, 150, 179, 190, 197, 201, 211, 214, 220, 223, 227, 240, 253, 259, 279, 286, 298, 335], "ζ = 1/2": [14, 19, 27, 30, 42, 45, 50, 51, 57, 66, 68, 76, 76, 79, 85, 88, 89, 94, 97, 112, 119, 125, 131, 140, 148, 149, 179, 190, 197, 205, 208, 213, 221, 222, 227, 238, 254, 259, 280, 286, 297, 335]}}, "density_of_states": {"bin_width_cm-1": 20, "percent_of_modes": [0, 5, 13, 9, 14, 6, 7, 2, 4, 7, 8, 9, 5, 5, 2, 1, 2, 0]}, "mean_frequency_cm-1": 146, "mean_frequency_by_element_cm-1": {"Ag": 78, "Sr": 106, "Y": 136, "S": 217}, "debye_temperature_of_the_mean_frequency_K": 279, "widest_gap_cm-1": 16, "branch_groups": [{"branches": 41, "range_cm-1": [0, 310], "kinetic_energy_percent": {"S": 42, "Ag": 36, "Sr": 15}}, {"branches": 1, "range_cm-1": [326, 341], "kinetic_energy_percent": {"S": 75, "Ag": 25}}], "zero_point_energy_meV_per_atom": 27.1, "vibrational_free_energy_meV_per_atom": {"50 K": 26, "100 K": 20, "200 K": -5, "298 K": -40, "600 K": -193, "1000 K": -455}, "vibrational_entropy_J_per_K_mol_atoms": {"50 K": 6.8, "100 K": 16.3, "200 K": 30.2, "298 K": 39.4, "600 K": 56.3, "1000 K": 69.0}, "isochoric_heat_capacity_J_per_K_mol_atoms": {"50 K": 10.0, "100 K": 17.2, "200 K": 22.3, "298 K": 23.7, "600 K": 24.6, "1000 K": 24.8}, "isochoric_specific_heat_at_298_K_J_per_g_K": 0.333, "mean_on_site_force_constant_N_per_m": {"Ag": 56, "Sr": 65, "Y": 112, "S": 95}, "rms_displacement_along_one_axis_at_298_K_Å": {"Ag": 0.16, "Sr": 0.107, "Y": 0.092, "S": 0.107}, "rms_displacement_along_one_axis_at_0_K_Å": {"Ag": 0.052, "Sr": 0.045, "Y": 0.041, "S": 0.054}, "rms_displacement_by_axis_at_298_K_Å": {"Ag": {"a": 0.158, "b": 0.187, "c": 0.128}, "Sr": {"a": 0.107, "b": 0.101, "c": 0.113}, "Y": {"a": 0.092, "b": 0.088, "c": 0.096}, "S": {"a": 0.103, "b": 0.113, "c": 0.106}}}, "structure": {"cell": {"a": 13.724, "b": 4.048, "c": 11.226, "beta": 96.6}, "sites": [["Ag", "2a", 0, 0, 0], ["Ag", "4i", 0.0122, 0, 0.2509], ["Ag", "4i", 0.3479, 0, 0.0415], ["Sr", "4i", 0.2568, 0, 0.6953], ["Y", "2d", 0, 0.5, 0.5], ["S", "4i", 0.1289, 0, 0.4504], ["S", "4i", 0.1579, 0, 0.1135], ["S", "4i", 0.3998, 0, 0.271]], "relaxed_in": "r²SCAN", "starting_structure": "a calculated one, made by putting other elements into a structure from the Materials Project or the Crystallography Open Database and relaxing it with the learned potential PET-OMat"}, "ground_state": {"method": "r²SCAN", "program": "dft", "energy_above_hull_meV_per_atom": 0, "magnetic_order": "none"}, "notes_on_the_results": {"notes": ["The zone's boundary is listed only where a wave doubles the cell. The softest mode there has 90% of its kinetic energy on Ag, and moves the atoms mostly along b. Ag moves furthest."]}, "run_times": {"this_property": ["r²SCAN single point (14 atoms, 96 k-points): 29 s on 4 vCPUs (AMD EPYC).", "r²SCAN single point, 121 runs: from 12 s (14 atoms, 96 k-points) to 43 s (28 atoms, 48 k-points) on 16 vCPUs (AMD EPYC), summing to 53 min.", "r²SCAN DFPT permittivity and Born charges with their ground state (14 atoms, 60 k-points, further k-points of its own for the field's response): 40 s on 16 vCPUs (AMD EPYC).", "phonopy, phonon spectrum and thermal properties from given force constants (14 atoms): 6 s on 4 vCPUs (AMD EPYC).", "phonopy, phonon density of states from given force constants (14 atoms): 3 s on 4 vCPUs (AMD EPYC).", "phonopy, phonon dispersion from given force constants (14 atoms): 2 s on 4 vCPUs (AMD EPYC).", "Together these used 14 vCPU-hours."]}}